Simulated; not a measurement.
{"formula": "Li2PbGeBr6", "space_group": "R3", "property": "electric field gradients and quadrupole couplings", "method": {"name": "r²SCAN+rVV10", "program": "dft", "known_error": "In our tests on 74 crystals, 83 quadrupole couplings of various elements lay typically 10% from the measured ones, and within 25% four times in five, though small ones can be far off."}, "notes": ["The gradients are for atoms at rest. Vzz is the tensor's principal value of largest size. A coupling is the size of eQVzz/h, for the isotope's tabulated quadrupole moment Q (Stone, IAEA, INDC(NDS)-0833, 2021). A site's number counts its element's sites in the structure's order.", "Spin–orbit coupling is left out, which can move the gradients at and beside Pb. In our tests it moved some heavy elements' by next to nothing, and Bi's in Bi₂Se₃ by over half.", "We haven't compared a gradient at Pb with measurement, so the known error doesn't cover it.", "The remaining notes are on the crystal's structure and ground state.", "Without spin–orbit coupling, the gap in r²SCAN+rVV10 of a halide of Tl or Pb is typically about 10% too narrow.", "With spin–orbit coupling a gap in r²SCAN+rVV10 is usually too narrow, so it needn't be nearer the real one than the gap without."], "structure": {"cell": {"a": 7.114, "c": 19.051}, "sites": [["Li", "3a", 0, 0, 0], ["Li", "3a", 0, 0, 0.4831], ["Pb", "3a", 0, 0, 0.1874], ["Ge", "3a", 0, 0, 0.6731], ["Br", "9b", 0.0067, 0.3726, 0.7519], ["Br", "9b", 0.0113, 0.6078, 0.2549]], "relaxed_in": "r²SCAN+rVV10", "starting_structure": "a calculated one from the Alexandria database"}, "values": {"sites": {"Li1": {"Vzz_1e21_V_per_m2": 0.019, "asymmetry": 0.0, "isotope": "7Li", "quadrupole_coupling_size_MHz": 0.019, "highest_NQR_line_MHz": 0.009}, "Li2": {"Vzz_1e21_V_per_m2": 0.03, "asymmetry": 0.0, "isotope": "7Li", "quadrupole_coupling_size_MHz": 0.029, "highest_NQR_line_MHz": 0.015}, "Pb": {"Vzz_1e21_V_per_m2": -3.86, "asymmetry": 0.0}, "Ge": {"Vzz_1e21_V_per_m2": -2.3, "asymmetry": 0.0, "isotope": "73Ge", "quadrupole_coupling_size_MHz": 10.9, "highest_NQR_line_MHz": 1.82}, "Br1": {"Vzz_1e21_V_per_m2": 14.3, "asymmetry": 0.65, "Vzz_axis": "at 85° to its shortest bond (to Li)", "isotope": "79Br", "quadrupole_coupling_size_MHz": 107, "highest_NQR_line_MHz": 57.0}, "Br2": {"Vzz_1e21_V_per_m2": 19.4, "asymmetry": 0.43, "Vzz_axis": "towards a neighbouring Ge", "isotope": "79Br", "quadrupole_coupling_size_MHz": 145, "highest_NQR_line_MHz": 74.7}}}, "ground_state": {"method": "r²SCAN+rVV10", "program": "dft", "energy_above_hull_meV_per_atom": 30, "magnetic_order": "none"}, "notes_on_the_results": {"notes": ["By Löwdin's projections, Br1's p orbital along the axis of Vzz holds 1.72 electrons, and the two across it 1.90 each on average; Br2's p orbital along the axis of Vzz holds 1.65 electrons, and the two across it 1.89 each on average. These counts move charge from anions to cations, so they compare only between sites with like neighbours, and to about 0.03 electron. In our tests such counts followed large changes of a gradient, but not always those of about 10%."]}, "run_times": {"this_property": ["r²SCAN+rVV10 single point with electric field gradients (10 atoms, 162 k-points): 34 s on 4 vCPUs (Intel Xeon).", "r²SCAN+rVV10 single point (10 atoms, 162 k-points): 55 s on 4 vCPUs (Intel Xeon).", "Together these used 5.9 vCPU-minutes."]}}